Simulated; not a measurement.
{"formula": "C20H13Cl2N3", "space_group": "P-1", "property": "relaxed structure and formation energy", "method": {"name": "r²SCAN+rVV10", "program": "dft", "known_error": "On molecular and organic crystals with hydrogen in our tests, none with a Hubbard U, it put 14 formation energies 0.1 eV per atom below their measured enthalpies, and made volumes 5% too small, on average. Its competing phases and elements may have used any of our builds. Put on one zero, their energies agreed within 0.13 meV per atom in nine of ten, but about one magnetic run in fifty ended in another state."}, "notes": ["The hull is built from a list of measured and predicted phases of these elements, in the same method. Most of those were relaxed by a learned potential and then loosely by DFT, which in a few left the potential's cell as it was.", "The formation energy leaves out zero-point energy, which matters with so much hydrogen.", "The cohesive energy is relative to free atoms, and not to free molecules.", "An organic compound can lie far above the hull and still keep, since its bonds change only over high barriers.", "The groups are judged by their atoms' distances, and leave out bonds to metals.", "A label such as C1 counts that element's sites, in the structure's order.", "The formation energy is relative to graphite, H₂ molecules, N₂ molecules and Cl₂ molecules.", "Our list of phases has no other structure of this formula, so none was compared.", "In a crystal of molecules, the gap in r²SCAN+rVV10 was typically 35 to 45% narrower than by G₀W₀ in our tests."], "values": {"formation_energy_eV_per_atom": 0.012, "energy_above_hull_meV_per_atom": 290, "cohesive_energy_eV_per_atom": 5.29, "band_gap_eV": 3.19, "gap_is_direct": false, "least_direct_gap_eV": 3.28, "density_g_per_cm3": 1.54, "volume_Å3_per_atom": 10.42, "magnetic_order": "none", "covalent_groups_of_non_metals_per_formula_unit": {"C20H13Cl2N3": 1}, "dimensions_of_bonding": 0, "is_polar": false, "nearest_neighbours_Å": {"C–H": 1.08, "C–N": 1.33, "N–N": 1.35, "C–C": 1.39, "C–Cl": 1.74}, "neighbours": {"C1, C2, C4, C6, C7, C8, C11, C12, C13, C14, C15, C16 and C20": "1 H at 1.08 Å and 2 C at 1.39 to 1.40 Å (C–C–C 118 to 121°)", "C3 and C5": "2 C at 1.39 Å (121 to 122° apart) and 1 Cl at 1.74 Å", "C9 and C10": "3 C at 1.40 to 1.46 Å", "C17 and C18": "2 N at 1.33 to 1.36 Å and 1 C at 1.46 Å", "C19": "2 C at 1.39 Å and 1 N at 1.42 Å", "H1, H2, H3, H4, H5, H6, H7, H8, H9, H10, H11, H12 and H13": "1 C at 1.08 Å", "N1": "1 C at 1.33 Å and 1 N at 1.35 Å (C–N–N 103°)", "N2": "2 C at 1.33 and 1.36 Å (104° apart)", "N3": "1 N at 1.35 Å and 2 C at 1.36 and 1.42 Å", "Cl1 and Cl2": "1 C at 1.74 Å"}, "lowest_mixture_of_other_formulas": [{"formula": "C", "share_of_atoms": 0.513}, {"formula": "NH4Cl", "space_group": "P-43m", "share_of_atoms": 0.316, "formation_energy_eV_per_atom": -0.706, "structure_is_from": "the Materials Project"}, {"formula": "NH3", "space_group": "P2_13", "share_of_atoms": 0.105, "formation_energy_eV_per_atom": -0.365, "structure_is_from": "the Materials Project"}, {"formula": "CH4", "space_group": "I-43m", "share_of_atoms": 0.066, "formation_energy_eV_per_atom": -0.258, "structure_is_from": "the Materials Project"}], "energy_above_that_mixture_meV_per_atom": 290}, "structure": {"cell": {"a": 5.716, "b": 11.703, "c": 12.437, "alpha": 107.68, "beta": 91.06, "gamma": 91.51}, "sites": [["C", "2i", 0.0053, 0.283, 0.0358], ["C", "2i", 0.022, 0.1663, 0.7124], ["C", "2i", 0.0598, 0.1422, 0.1381], ["C", "2i", 0.0803, 0.2148, 0.5086], ["C", "2i", 0.1155, 0.8497, 0.4747], ["C", "2i", 0.1436, 0.2393, 0.106], ["C", "2i", 0.1472, 0.8741, 0.3732], ["C", "2i", 0.1613, 0.9101, 0.8959], ["C", "2i", 0.2198, 0.2325, 0.6981], ["C", "2i", 0.2154, 0.7698, 0.0022], ["C", "2i", 0.2469, 0.2558, 0.5951], ["C", "2i", 0.2682, 0.5295, 0.3113], ["C", "2i", 0.2975, 0.8652, 0.9663], ["C", "2i", 0.2801, 0.4464, 0.3705], ["C", "2i", 0.3431, 0.6142, 0.7075], ["C", "2i", 0.352, 0.5307, 0.7665], ["C", "2i", 0.3532, 0.7298, 0.083], ["C", "2i", 0.4005, 0.2684, 0.7876], ["C", "2i", 0.4545, 0.5409, 0.2445], ["C", "2i", 0.4745, 0.3753, 0.3617], ["H", "2i", 0.0029, 0.1454, 0.7908], ["H", "2i", 0.0703, 0.3574, 0.0086], ["H", "2i", 0.1044, 0.2294, 0.4276], ["H", "2i", 0.1206, 0.5873, 0.3183], ["H", "2i", 0.1379, 0.4381, 0.4245], ["H", "2i", 0.1949, 0.672, 0.717], ["H", "2i", 0.224, 0.9851, 0.8691], ["H", "2i", 0.2113, 0.5205, 0.8204], ["H", "2i", 0.3002, 0.9255, 0.3623], ["H", "2i", 0.3163, 0.2782, 0.1339], ["H", "2i", 0.4021, 0.3036, 0.5809], ["H", "2i", 0.4693, 0.9048, 0.9954], ["H", "2i", 0.5158, 0.69, 0.5928], ["N", "2i", 0.2947, 0.6309, 0.1096], ["N", "2i", 0.46, 0.2063, 0.8565], ["N", "2i", 0.4539, 0.6329, 0.1918], ["Cl", "2i", 0.2406, 0.0824, 0.2197], ["Cl", "2i", 0.3193, 0.9028, 0.585]], "relaxed_in": "r²SCAN+rVV10", "before_relaxation": {"source": "a measured one from the Crystallography Open Database", "space_group": "P-1", "cell": {"a": 5.838, "b": 11.958, "c": 12.782, "alpha": 106.64, "beta": 92.54, "gamma": 91.56}, "sites": [["C", "2i", 0.0003, 0.2791, 0.0307], ["C", "2i", 0.0282, 0.1654, 0.7106], ["C", "2i", 0.0528, 0.1469, 0.1354], ["C", "2i", 0.0667, 0.2097, 0.5115], ["C", "2i", 0.1204, 0.8511, 0.4718], ["C", "2i", 0.1313, 0.2387, 0.1011], ["C", "2i", 0.1429, 0.8756, 0.3727], ["C", "2i", 0.164, 0.9042, 0.9001], ["C", "2i", 0.216, 0.2289, 0.6958], ["C", "2i", 0.218, 0.7706, 0.0084], ["C", "2i", 0.2355, 0.25, 0.5949], ["C", "2i", 0.2928, 0.5325, 0.3125], ["C", "2i", 0.2949, 0.8634, 0.9719], ["C", "2i", 0.3129, 0.4492, 0.3668], ["C", "2i", 0.3357, 0.6078, 0.7119], ["C", "2i", 0.3467, 0.5259, 0.7667], ["C", "2i", 0.3559, 0.7319, 0.0901], ["C", "2i", 0.3982, 0.2655, 0.7827], ["C", "2i", 0.4666, 0.5454, 0.2482], ["C", "2i", 0.492, 0.379, 0.3553], ["H", "2i", 0.0141, 0.1493, 0.777], ["H", "2i", 0.0568, 0.3412, 0.0078], ["H", "2i", 0.0821, 0.2244, 0.4444], ["H", "2i", 0.1653, 0.5785, 0.3193], ["H", "2i", 0.199, 0.441, 0.413], ["H", "2i", 0.2108, 0.6556, 0.7196], ["H", "2i", 0.2196, 0.9653, 0.8756], ["H", "2i", 0.2326, 0.5178, 0.8129], ["H", "2i", 0.2701, 0.9187, 0.362], ["H", "2i", 0.2754, 0.2735, 0.1262], ["H", "2i", 0.3637, 0.2919, 0.5832], ["H", "2i", 0.4388, 0.8986, 0.9969], ["H", "2i", 0.4996, 0.6777, 0.608], ["N", "2i", 0.3025, 0.6353, 0.1145], ["N", "2i", 0.4593, 0.2049, 0.8505], ["N", "2i", 0.4623, 0.6382, 0.197], ["Cl", "2i", 0.2282, 0.0911, 0.2202], ["Cl", "2i", 0.3269, 0.9033, 0.5783]]}}, "measured": ["Measured at 298 K: a = 5.838 Å, b = 11.958 Å, c = 12.782 Å, α = 106.64°, β = 92.54° and γ = 91.56° (Journal of Organic Chemistry, 2012; COD 4027232). The relaxed volume is 7.2% smaller. In the measured cell, the relaxed fractional coordinates put every atom but H within 0.21 Å of its measured place, and every H within 0.40 Å. A measured place of H is often rough, above all where it was found with X-rays, which hardly see H and put it too near the atom that it is bonded to."], "notes_on_the_results": {"notes": ["DFT reaches this structure both by itself and after a learned potential has taken the relaxation's first steps. No distortion of lower symmetry was looked for, except any that an order of spins or orbitals brings, so the crystal may be unstable against one.", "Its volume ends 7% smaller than in the measured structure from which it began. The calculation leaves out thermal and zero-point expansion.", "The strongest bonds, judged by their lengths, form separate C₂₀H₁₃N₃Cl₂ groups, and the shortest contact between those is H–H at 2.21 Å. Between atoms other than H it is C–N at 3.32 Å.", "No moments survive from a start with parallel spins.", "The band gap is indirect, from Γ to a point near k = (0.45, 0.25, −0.3). The least direct gap lies at Γ. Here k is in the reciprocal axes of the conventional cell."]}, "run_times": {"relaxation_and_ground_state": ["The learned potential PET-MAD, first guess at the structure, which DFT may not use (76 atoms): 59 s on 4 vCPUs (AMD EPYC).", "r²SCAN+rVV10 single point, 2 runs (76 atoms, 12 k-points, spin-polarised): 16 to 36 s each on 16 vCPUs.", "r²SCAN+rVV10 relaxation, 4 runs (76 atoms): from 25 s (16 k-points, 2 steps) to 1.7 min (12 k-points, 15 steps) on 16 vCPUs, summing to 3.5 min.", "r²SCAN+rVV10 single point with band energies, 3 runs (76 atoms, 16 k-points): from 9 s (bands at 15 k-points) to 57 s (bands at 86 k-points) on 16 vCPUs, summing to 82 s.", "Together these used 96 vCPU-minutes."]}}